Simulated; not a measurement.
{"formula": "Ag3VO4", "space_group": "C2/c", "property": "lattice thermal conductivity", "of": {"temperature_K": 300}, "method": {"name": "harmonic phonons by finite displacements in r²SCAN", "program": "Our DFT code for the forces and phonopy 4.13 for the interpolation, with our own scripts for the force constants and sums", "known_error": "In our tests of r²SCAN, 11 of 136 crystals with a measured structure had an imaginary mode, and in 7 crystals whose lowest mode was at 20i to 73i cm⁻¹, VASP's lay within 9 cm⁻¹ of it."}, "notes": ["Wavevectors q are in the reciprocal axes of the conventional cell.", "The remaining notes are on the crystal's structure and ground state.", "r²SCAN puts Cu's and Ag's filled d levels too high, so such a compound's gap is typically 0.8 to 1.5 eV too narrow, and can close."], "values": {"conductivity_W_per_m_K": null}, "structure": {"cell": {"a": 10.083, "b": 4.986, "c": 10.202, "beta": 115.64}, "sites": [["Ag", "4a", 0, 0, 0], ["Ag", "8f", 0.2378, 0.4528, 0.0945], ["V", "4e", 0, 0.5358, 0.25], ["O", "8f", 0.0931, 0.3329, 0.3979], ["O", "8f", 0.1207, 0.2653, 0.7127]], "relaxed_in": "r²SCAN", "starting_structure": "a measured one from the Crystallography Open Database"}, "ground_state": {"method": "r²SCAN", "program": "our DFT code", "energy_above_hull_meV_per_atom": 0, "magnetic_order": "none"}, "notes_on_the_results": {"notes": ["No conductivity was calculated, since the Boltzmann equation needs every phonon to be real.", "There are imaginary modes at 1 of the 7 wavevectors that were calculated. The lowest calculated mode is 17i cm⁻¹ at q = (0, 1/2, 0). It has 45% of its kinetic energy on O, 33% on Ag and 22% on V. O moves furthest. So the crystal would probably distort at 0 K, unless zero-point motion prevents it. Heat can make such a structure stable, which harmonic phonons can't show."]}, "run_times": {"this_property": ["Our DFT code, r²SCAN single point (16 atoms, 120 k-points): 25 s on 4 vCPUs (AMD EPYC).", "Our DFT code, r²SCAN single point, 132 runs: from 13 s (16 atoms, 120 k-points) to 2.9 min (64 atoms, 36 k-points) on 16 vCPUs (AMD EPYC), summing to 96 min.", "Our DFT code, r²SCAN DFPT permittivity and Born charges with their ground state (16 atoms, 120 k-points, further k-points of its own for the field's response): 88 s on 16 vCPUs (Intel Xeon).", "phonopy, phonon spectrum and thermal properties from given force constants (16 atoms): 6 s on 4 vCPUs (AMD EPYC).", "phonopy, phonon density of states from given force constants (16 atoms): 4 s on 4 vCPUs (AMD EPYC).", "Together these used 26 vCPU-hours."]}}